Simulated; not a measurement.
{"formula": "C16H12Mn3N2O16", "space_group": "P-1", "property": "refractive index and optical absorption", "method": {"name": "r²SCAN+rVV10 by independent particles, moved to HSE06's gap, without excitons, local fields, phonons or spin–orbit coupling", "program": "dft", "known_error": "We have no test on magnets, and in our tests on 54 other crystals with direct gaps over 1.2 eV, it missed the refractive index measured below the gap by 3% on average."}, "notes": ["The onsets share the error of HSE06's gap. In our tests on eight chalcogenides of divalent manganese, HSE06 missed the measured gap by 0.3 eV on average, and was about 1 eV too narrow in the one oxide.", "The remaining notes are on the crystal's structure and ground state.", "Without a U, the gap in r²SCAN+rVV10 of a compound with moments on an open d shell can be several times too narrow.", "r²SCAN+rVV10 can choose the wrong magnetic order, or give one to a crystal that really has none."], "caution": "Some of these results are doubtful; see the notes after them.", "values": {"refractive_index_at_long_wavelengths": 1.77, "electronic_permittivity": 3.13, "refractive_index_at_589_nm": 1.82, "refractive_index_at_589_nm_by_polarisation": {"at 21° from a": 1.62, "at 52° from b": 1.9, "at 30° from c": 1.94}, "birefringence_at_long_wavelengths": 0.273, "birefringence_at_589_nm": 0.316, "abbe_number": null, "onset_of_direct_absorption_at_1_per_μm_eV": 2.67, "onset_above_band_gap_eV": 0.02, "onset_of_direct_absorption_at_10_per_μm_eV": 5.08, "direct_absorption_at_589_nm_per_μm": 0, "efficiency_of_an_ideal_solar_cell_0.5_μm_thick_by_direct_absorption_percent": 8.3}, "structure": {"cell": {"a": 6.324, "b": 8.391, "c": 9.785, "alpha": 109.7, "beta": 96.44, "gamma": 100.55}, "sites": [["N", "2i", 0.3136, 0.146, 0.5526], ["H", "2i", 0.0442, 0.3437, 0.1224], ["H", "2i", 0.1297, 0.7949, 0.6374], ["H", "2i", 0.2084, 0.7244, 0.9277], ["H", "2i", 0.2066, 0.8295, 0.216], ["H", "2i", 0.4476, 0.2462, 0.1197], ["H", "2i", 0.5147, 0.6419, 0.9782], ["Mn", "1a", 0, 0, 0], ["Mn", "2i", 0.4299, 0.4393, 0.6733], ["C", "2i", 0.0839, 0.5947, 0.3442], ["C", "2i", 0.1613, 0.788, 0.4181], ["C", "2i", 0.1753, 0.8692, 0.5691], ["C", "2i", 0.2189, 0.8885, 0.3346], ["C", "2i", 0.255, 0.0484, 0.6316], ["C", "2i", 0.2819, 0.1459, 0.7943], ["C", "2i", 0.2907, 0.0677, 0.4066], ["C", "2i", 0.3492, 0.1851, 0.3238], ["O", "2i", 0.0692, 0.7494, 0.9546], ["O", "2i", 0.0997, 0.4776, 0.6425], ["O", "2i", 0.2123, 0.5183, 0.2701], ["O", "2i", 0.2264, 0.0593, 0.872], ["O", "2i", 0.2882, 0.121, 0.1852], ["O", "2i", 0.3625, 0.3079, 0.8398], ["O", "2i", 0.4581, 0.3377, 0.3994], ["O", "2i", 0.4493, 0.654, 0.887]], "relaxed_in": "r²SCAN+rVV10", "starting_structure": "a measured one from the Crystallography Open Database"}, "ground_state": {"method": "r²SCAN+rVV10", "program": "dft", "energy_above_hull_meV_per_atom": 145, "magnetic_order": "antiferromagnetic"}, "notes_on_the_results": {"notes": ["Every transition is moved up by 1.57 eV, which makes the least direct gap 2.67 eV, as in HSE06. The band gap in HSE06 is 2.65 eV, and without phonons nothing is absorbed between the two.", "The transition across r²SCAN+rVV10's least direct gap is weak: its Kane energy 2|p|²/m is 0.04 eV, as a mean over polarisations. No transition at that point up to 3.0 eV higher has a mean Kane energy of 1 eV.", "Some polarisation reaches 1 per μm at 2.67 eV, and at 2.95 eV all of them do, a spread of 0.27 eV. The first polarisation lies at 9° from c and the last nearly perpendicular to the ac plane, 87° apart.", "Up to 10 eV, the mean ε₂, smoothed, has peaks of 0.42 at 3.6 eV, 0.37 at 4.4 eV, 4.4 at 6.1 eV and 1.8 at 7.1 eV.", "The mean index rises by 0.0773 from 656 to 486 nm, for an Abbe number of 10.7, which doesn't count, since the crystal absorbs at or near those wavelengths.", "Sunlight (AM1.5G) offers 4.5 mA/cm² above the band gap of 2.65 eV, of which a film 500 nm thick on a mirror, with no reflection at its front, absorbs 3.8. With only the radiative loss of a perfect absorber with that gap, a film's efficiency would be 8.3%. That is as uncertain as the absorption near the edge.", "The shift exceeds the gap that it corrects, so the strength of the absorption near the edge is uncertain. Where that absorption is strong, the index is uncertain too, even at long wavelengths. In a magnet one shift for all transitions is crude, and those within an ion's own shell, which colour many such crystals, are missing."]}, "run_times": {"this_property": ["HSE06 single point with band energies (98 atoms, 6 k-points, bands at 6 k-points, spin-polarised): 2.6 min on 32 vCPUs (AMD EPYC).", "r²SCAN+rVV10 single point with independent-particle optics, 2 runs (98 atoms, 48 k-points, spin-polarised): 4.1 min (1 k-point for the optics, 146 empty bands) and 3.0 h (261 empty bands) on 16 vCPUs (AMD EPYC).", "Together these used 51 vCPU-hours."]}}